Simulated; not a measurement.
{"formula": "LiAgTiF6", "space_group": "P-31c", "property": "refractive index and optical absorption", "method": {"name": "r²SCAN by independent particles, moved to HSE06's gap, without excitons, local fields, phonons or spin–orbit coupling", "program": "dft", "known_error": "In our tests on 54 crystals with direct gaps over 1.2 eV, it missed the refractive index measured below the gap by 3% on average, while Abbe numbers were about a quarter too high, and absorption near the edge was often only half the measured."}, "notes": ["The onsets rest on HSE06's gap, which is too narrow in such halides, and leave out excitons, which lower a real edge and so take back part of that error. In our tests on five, that gap lay from 1.5 eV under the measured edge of absorption to 0.3 above it.", "Coordinates of k are in the reciprocal axes of the conventional cell.", "The remaining notes are on the crystal's structure and ground state.", "r²SCAN puts Cu's and Ag's filled d levels too high, so such a compound's gap is typically 1 to 2 eV too narrow, and can close."], "caution": "Some of these results are doubtful; see the notes after them.", "structure": {"cell": {"a": 5.167, "c": 10.257}, "sites": [["Li", "2c", "1/3", "2/3", 0.25], ["Ag", "2b", 0, 0, 0], ["Ti", "2d", "2/3", "1/3", 0.25], ["F", "12i", 0.0197, 0.3825, 0.6469]], "relaxed_in": "r²SCAN", "starting_structure": "a calculated one from the Alexandria database"}, "values": {"refractive_index_at_long_wavelengths": 1.61, "electronic_permittivity": 2.6, "refractive_index_at_589_nm": 1.65, "refractive_index_at_589_nm_by_polarisation": {"across c": 1.64, "along c": 1.66}, "birefringence_at_long_wavelengths": 0.013, "birefringence_at_589_nm": 0.02, "abbe_number": 25, "onset_of_direct_absorption_at_1_per_μm_eV": 4.2, "onset_above_band_gap_eV": 0.05, "onset_of_direct_absorption_at_10_per_μm_eV": 4.27, "direct_absorption_at_589_nm_per_μm": 0, "efficiency_of_an_ideal_solar_cell_0.5_μm_thick_by_direct_absorption_percent": 0.0}, "ground_state": {"method": "r²SCAN", "program": "dft", "energy_above_hull_meV_per_atom": 9, "magnetic_order": "none"}, "notes_on_the_results": {"notes": ["Every transition is moved up by 1.59 eV, which makes the least direct gap 4.19 eV, as in HSE06. The band gap in HSE06 is 4.15 eV, and without phonons nothing is absorbed between the two.", "The transition across r²SCAN's least direct gap, at a point near k = (0.33, 0.32, 0.44), is forbidden or nearly so: its Kane energy 2|p|²/m is under 0.01 eV. No transition at that point up to 3.0 eV higher has a mean Kane energy of 1 eV. But absorption is strong just above that gap, so the transition across the least direct gap doesn't describe the edge.", "The polarisations' onsets lie close together: their spread, from where one reaches 1 per μm to where all do, is 0.02 eV.", "Up to 11 eV, the mean ε₂, smoothed by 0.1 eV, has 6 peaks, of which the lowest in energy and the most prominent are 3.6 at 4.4 eV, 0.85 at 5.0 eV, 4.4 at 8.0 eV and 3.8 at 10.6 eV.", "Spin–orbit coupling, which is left out, narrows the band gap by 0.07 eV, and may move the onsets by as much."]}, "run_times": {"this_property": ["HSE06 single point with band energies (18 atoms, 48 k-points, bands at 5 k-points): 30 s on 16 vCPUs (AMD EPYC).", "r²SCAN single point with independent-particle optics (18 atoms, 75 k-points, 139 bands, k·p interpolation between the k-points): 29 s on 4 vCPUs (AMD EPYC).", "r²SCAN single point with independent-particle optics (18 atoms, 75 k-points, 1 k-point for the optics, 39 empty bands): 13 s on 4 vCPUs (AMD EPYC).", "Together these used 11 vCPU-minutes."]}}